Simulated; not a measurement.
{"formula": "Ag2CdGeSe4", "space_group": "I-42m", "property": "point defect", "of": {"defect": "Ag on Cd's site"}, "method": {"name": "HSE06 supercell at one k-point, with the atoms held where r²SCAN+rVV10 left them after a search in PBEsol, and corrected for its size", "program": "VASP 6.6.1, with our DFT code for the band gap and the permittivities, our DFT code for the step to the valence-band top, and pydefect 0.10.1 for the correction", "known_error": "This sort of defect wasn't checked systematically, but donors' levels deeper than 0.1 eV were 0.3 eV from measured ones on average, and anion vacancies' 0.5 eV. Any check of this hybrid's levels against measurement, here or in the notes, used r²SCAN's step from the supercell's highest filled level to the valence-band top. None was repeated with the hybrid's own step, which is used here. That step is calculated in our DFT code, and is taken to be the same in VASP."}, "notes": ["Where Ag has a partly filled d or f shell, its levels are less sure, since its structures and spins come from semilocal functionals, and a hybrid too can misplace such a shell.", "Only the nearest neighbours are listed, so longer bonds may be left out.", "The remaining notes are on the crystal's structure and ground state.", "r²SCAN+rVV10 puts Cu's and Ag's filled d levels too high, so such a compound's gap is typically 0.6 to 1.1 eV too narrow, and can close."], "caution": "Some of these results are doubtful; see the notes after them.", "structure": {"cell": {"a": 5.856, "c": 12.126}, "sites": [["Ag", "4d", 0, 0.5, 0.25], ["Cd", "2a", 0, 0, 0], ["Ge", "2b", 0, 0, 0.5], ["Se", "8i", 0.2286, 0.2286, 0.3812]], "relaxed_in": "r²SCAN+rVV10", "starting_structure": "a calculated one, made by putting other elements into a structure from the Materials Project or the Crystallography Open Database and relaxing it with the learned potential PET-OMat"}, "values": {"host_band_gap_eV": 0.88, "stable_charges": [0, -1], "transition_levels": [{"charges": "0/-1", "above_valence_band_eV": null, "below_conduction_band_eV": null}]}, "ground_state": {"method": "r²SCAN+rVV10", "program": "our DFT code", "energy_above_hull_meV_per_atom": 21, "magnetic_order": "none"}, "notes_on_the_results": {"notes": ["Charges from +1 to −3 were calculated, in a supercell of 48 atoms whose images lie 11.1 Å apart. There, at one mean-value k-point, away from Γ, VASP relaxed 16 defect structures with PBEsol, and then, with r²SCAN+rVV10, the best at each charge that the defect held. A relaxation stops, often at its first step in the second functional, once it is predicted to gain under 4 meV more in the first or 8 meV in the second, and that gain is counted. One that runs out of steps may have up to 50 meV left. The size correction (after Kumagai and Oba) uses a static permittivity of 10.2 to 11.7 by axis, from our DFT code's perturbation theory with r²SCAN. That functional gives this crystal a direct gap of only 0.32 eV, so the permittivity is a rough one, from a coarse k-mesh that avoids the points of high symmetry.", "VASP then ran HSE06 on three of the defect's structures and on the perfect cell, with the atoms held. Those are the states that were stable in r²SCAN or might become so, with any other spin that lay lowest in PBEsol but that neither of the two could hold, and the hybrid hasn't tested any other charge. The valence-band top is the perfect cell's highest level, moved by HSE06's own step from its k-point to the true top, and the gap of 0.9 eV is HSE06's by our DFT code. The step from the perfect cell's highest filled level to the valence-band top is 0.25 eV, by two HSE06 runs in our DFT code on r²SCAN+rVV10's structures: the perfect supercell at its one k-point, and the crystal's own cell on a k-mesh. Having only one k-point shifts that level, usually downwards through the exact exchange, and counting the step from it cancels that error.", "A carrier that is widely spread in r²SCAN isn't shown to be localised in the hybrid. In so small a cell its exchange with itself and the size correction then make its level too deep, so that isn't settled. In our tests such acceptors came out 0.15 to 0.35 eV deeper than measured.", "As the Fermi level rises through the gap, the defect's charge goes from 0 to −1. (0/−1) isn't settled, and came out 0.09 eV above the valence-band top and 0.78 eV below the conduction-band bottom. No positive state was found to be stable in the gap (though the crossing (+1/0) lies only 0.24 eV inside the valence band).", "Counting from the valence-band top, the study from r²SCAN+rVV10's energies, in the same gap, has (0/−1) shallow, about 0.053 eV from the valence-band top by a hydrogen-like model.", "At a charge of −1, it has 4 Se at 2.62 Å, where Cd had 4 Se at 2.67 Å. At a charge of 0, with one unpaired electron and 39% of the atoms' spin on five Se, it has 4 Se at 2.62 to 2.65 Å, where Cd had 4 Se at 2.67 Å."]}, "run_times": {"this_property": ["Our DFT code, r²SCAN single point, 2 runs (8 atoms): 10 s (75 k-points) and 18 s (200 k-points) on 4 vCPUs (AMD EPYC).", "Our DFT code, r²SCAN single point with band energies, 3 runs (8 atoms): from 12 s (147 k-points, bands at 3 k-points) to 26 s (147 k-points, bands at 70 k-points) on 4 vCPUs (AMD EPYC), summing to 50 s.", "Our DFT code, HSE06 single point with band energies (8 atoms, 75 k-points, bands at 1 k-point): 52 s on 16 vCPUs (AMD EPYC).", "Our DFT code, HSE06 single point (8 atoms, 75 k-points): 32 s on 16 vCPUs (AMD EPYC).", "Our DFT code, r²SCAN DFPT permittivity and Born charges with their ground state (8 atoms, 75 k-points): 15 min on 4 vCPUs (AMD EPYC).", "Our DFT code, r²SCAN DFPT Γ-point phonons with their ground state (8 atoms, 75 k-points): 15 min on 16 vCPUs (AMD EPYC).", "pydefect, finite-size charge corrections, 19 runs: 2 to 3 s each on 4 vCPUs (AMD EPYC), summing to 42 s.", "Our DFT code, HSE06 single point of the perfect supercell for the step to the valence-band top (48 atoms, 1 k-point): 32 s on 16 vCPUs (Intel Xeon).", "Our DFT code, HSE06 single point with band edges for the step to the valence-band top (8 atoms, 100 k-points): 39 s on 16 vCPUs (Intel Xeon).", "Its runs, timed or not, include those on the perfect crystal, and the semilocal search for the defect's structures."]}}